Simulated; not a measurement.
{"step": "H in the O vacancy → the vacancy + H on a nearby anion, in a cell of charge +1", "site": "a vacancy of O", "place": "1.2 Å into the amorphous Hf₀.₅Zr₀.₅O₂ from interface 1, amorphous Hf₀.₅Zr₀.₅O₂ under amorphous SiO₂", "stack": "amorphous Hf₀.₅Zr₀.₅O₂ on amorphous SiO₂", "series": ["the reactions of one O vacancy (at O222, a vacancy of O) in a stack of amorphous Hf₀.₅Zr₀.₅O₂ on amorphous SiO₂, by the reagent", "the step H in the O vacancy → the vacancy + H on a nearby anion, in a cell of charge +1, at the O vacancy of amorphous Hf₀.₅Zr₀.₅O₂ in a stack of amorphous Hf₀.₅Zr₀.₅O₂ on amorphous SiO₂, by its depth at interface 1, amorphous Hf₀.₅Zr₀.₅O₂ under amorphous SiO₂", "H in the O vacancy → the vacancy + H on a nearby anion, in a cell of charge +1, at the vacancy that O222 leaves in a stack of amorphous HfO₂ on amorphous SiO₂, and in stacks of the same bonding, by the share of Zr among Hf and Zr"], "model": "The clean cell has 225 atoms and is 11.0 × 11.0 Å in the plane. It repeats 12 Å of amorphous Hf₀.₅Zr₀.₅O₂ and 12 Å of amorphous SiO₂, with no vacuum. The periodic stack has 12 Å of amorphous Hf₀.₅Zr₀.₅O₂ and 12 Å of amorphous SiO₂, with two abrupt interfaces and no hydrogen. Both glasses were melted and quenched together, with walls to keep their cations from mixing, on the learned potential NEP89, and then annealed on the learned potential PET-MAD, while a restraint kept the layers from polarising along the normal. This one was chosen from 12 that r²SCAN relaxed, by their energies, gaps, built-in fields and odd coordinations. It was made with Hf, of which Zr then replaced half. r²SCAN aged it by keeping whichever of 483 local disturbances lowered it, and relaxed its atoms and its period at a fixed area. It is one model of many possible local structures.", "method": "Plane-wave PAW DFT in our DFT code, with waves that fade out about a cutoff of 510 eV and end at 561, the one k-point (¼, ¼, ¼) and 0.01 eV of Gaussian smearing. A model of springs sketched routes for this step, with its possible partners and the sides from which they meet. A learned potential followed those, and proposed 4 routes. The meta-GGA r²SCAN took a single point at each one's top, and relaxed the ends of each, with all atoms free in a fixed lattice. It ran a climbing-image nudged elastic band of five inner images on 3 of them, and the one with about the lowest top is given, with a preference for the named bonds and for low ends. The screened hybrid HSE06 then relaxed that route's ends and band again. The values in the double range-separated hybrid HISS are single points on HSE06's structures. A charge's periodic images are removed by this study's own solution of Komsa and Pasquarello's model for layered dielectrics. A band edge is the bulk's in the same functional, lined up by the potential in its layer. Every functional's start, top and end were solved with a search for lower electronic states. This is one step at one site of one model, and another mechanism can be lower. The energies have no vibrations, tunnelling or temperature.", "known_errors": "Against 10 measured activation energies of H₂'s reaction with dangling bonds and of the H's loss, with zero-point terms, HSE06 was 0.35 eV off on average (16% of their size). That missed our marks, but beat predicting no change between like cases. The others' mean misses were: HISS 0.36 eV (17%), r²SCAN 0.39 eV (18%). At the Si and Ge of a channel, its barriers counted from H₂ in the gas were on average 0.33 eV too low (21%), and its energies to free an H atom 0.48 eV too high (18%). Some of the measured barriers count from H₂ dissolved in the oxide, which could move that first error by 0.1 eV (6%) either way. Those are all in Si, SiGe, SiC or SiO₂, and no other material's, passivant's or step's energy was checked. In 162 cases drawn at random, a wider search from another seed found a top over 0.1 eV lower in r²SCAN for 11, by up to 1.05 eV (65% of its barrier). In 124 cases, VASP's r²SCAN barrier on the same structures differed by 0.01 eV on average (0.9%).", "conventions": "The reaction energy is the end's less the start's. Each is this route's own local minimum, with the reactants or the products side by side, and their lowest form can lie well under it. Atoms keep their numbers in the clean stack, but for added ones and the site's own H, which follow those, and z runs across the layers. Each near atom is given in one periodic image, so a bond may cross the cell's edge. An IAO charge is an atom's charge in our DFT code's intrinsic atomic orbitals. This thin cell's gap is wider than the bulk's, so it can hold a carrier on atoms that it would leave in a thick layer.", "bonds_in_HSE06": {"broken": ["Hf20–H226", "Hf24–H226", "Hf40–H226"], "formed": ["Hf40–O162", "O114–H226"]}, "barrier_eV": {"HSE06": 2.91, "HISS": 3.08, "r²SCAN": 3.0}, "reverse_barrier_eV": {"HSE06": 0.53, "HISS": 0.56, "r²SCAN": 0.55}, "reaction_energy_eV": {"HSE06": 2.38, "HISS": 2.52, "r²SCAN": 2.45}, "agreement_of_the_functionals": {"spread_of_the_barrier": "0.17 eV, or 6% of HSE06's barrier", "all_give_the_reaction_energy_one_sign": true}, "paths": {"HSE06": {"distance_along_it_angstrom": [0.0, 0.63, 1.39, 2.12, 2.78, 3.59, 4.23], "uncorrected_energy_eV": [0.0, 0.18, 1.71, 2.92, 2.56, 2.4, 2.37], "lengths_angstrom": {"Hf20–H226": [2.12, 2.2, 2.66, 3.18, 3.82, 4.35, 4.53], "Hf24–H226": [2.01, 2.01, 2.19, 2.51, 2.74, 3.21, 3.5], "Hf40–O162": [3.08, 3.1, 3.16, 3.18, 3.09, 2.79, 2.44], "Hf40–H226": [2.19, 2.1, 2.01, 2.19, 2.43, 2.67, 2.77], "O114–H226": [2.61, 2.31, 1.66, 1.01, 0.98, 0.98, 0.99]}}, "r²SCAN": {"distance_along_it_angstrom": [0.0, 0.71, 1.44, 2.13, 2.87, 3.49, 4.16], "uncorrected_energy_eV": [0.0, 0.28, 2.0, 3.01, 2.6, 2.49, 2.44], "lengths_angstrom": {"Hf20–H226": [2.12, 2.23, 2.68, 3.21, 3.93, 4.3, 4.52], "Hf24–H226": [2.01, 2.01, 2.23, 2.51, 2.82, 3.17, 3.47], "Hf40–O162": [3.05, 3.08, 3.13, 3.16, 3.05, 2.79, 2.48], "Hf40–H226": [2.18, 2.09, 2.0, 2.19, 2.47, 2.64, 2.77], "O114–H226": [2.62, 2.25, 1.57, 1.01, 0.99, 0.98, 0.99]}}}, "hydrogen's_vibrations_in_r²SCAN": {"moving_atoms_with_all_others_held": ["H226"], "harmonic_modes_per_cm": {"start": [704, 1133, 1535], "top": ["670i", 1125, 2699], "end": [768, 1134, 3121]}, "zero_point_energy_to_add_eV": {"barrier": {"H": 0.028, "D": 0.02}, "reverse_barrier": {"H": -0.074, "D": -0.053}, "reaction_energy": {"H": 0.102, "D": 0.072}}}, "rates": {"about": "Estimates as (kT/h) exp(−barrier/kT), with any zero-point term above, and with no entropy or tunnelling. They are for atoms that already lie as at that end, so the supply of a reactant isn't in them. A barrier under 0.15 eV has none, nor has a path with no top between its ends, or an end that is held or that lies over a dip. The isotope ratio is from the harmonic partition functions of the modes above. An error of 0.1 eV is a factor of 18 at 125 °C, and of 6 at 400 °C.", "forward at 125 °C": {"log10_per_second": {"HSE06": -24.3, "HISS": -26.4, "r²SCAN": -25.4}, "spread_in_decades": 2.1, "rate_over_that_with_D_for_every_moving_H": 0.9}, "forward at 400 °C": {"log10_per_second": {"HSE06": -8.8, "HISS": -10.1, "r²SCAN": -9.5}, "spread_in_decades": 1.3, "rate_over_that_with_D_for_every_moving_H": 1.1}, "reverse at 125 °C": {"log10_per_second": {"HSE06": 7.1, "HISS": 6.8, "r²SCAN": 6.9}, "spread_in_decades": 0.3, "rate_over_that_with_D_for_every_moving_H": 2.1}, "reverse at 400 °C": {"log10_per_second": {"HSE06": 9.7, "HISS": 9.5, "r²SCAN": 9.6}, "spread_in_decades": 0.2, "rate_over_that_with_D_for_every_moving_H": 1.7}}, "electrons_in_HSE06": {"gap of amorphous Hf₀.₅Zr₀.₅O₂, eV": 5.31, "start": {"iao_charges": {"H226": -0.32, "Hf24": 1.56, "Hf40": 1.67, "Hf20": 1.51, "O114": -0.78}}, "top": {"iao_charges": {"H226": 0.3, "Hf24": 1.38, "Hf40": 1.46, "Hf20": 1.35, "O114": -0.8}, "localised orbitals over the valence edge of amorphous Hf₀.₅Zr₀.₅O₂": [{"eV": 2.73, "spin": "both", "filling": 1.0, "largest_shares": {"H226": 0.18, "Hf24": 0.17, "Hf40": 0.16, "Hf20": 0.16}}]}, "end": {"iao_charges": {"H226": 0.37, "Hf24": 1.4, "Hf40": 1.42, "Hf20": 1.32, "O114": -0.76}, "localised orbitals over the valence edge of amorphous Hf₀.₅Zr₀.₅O₂": [{"eV": 2.64, "spin": "both", "filling": 1.0, "largest_shares": {"Hf40": 0.27, "Hf24": 0.21, "Hf20": 0.19, "O50": 0.07}}]}}, "ends_in_HSE06": {"start": [{"atom": "H226", "bonds_angstrom": {"Hf24": 2.014, "Hf20": 2.124, "Hf40": 2.186}, "bond_angles_degrees": [108.9, 115.2, 133.0]}, {"atom": "Hf24", "bonds_angstrom": {"O162": 1.974, "O72": 1.979, "H226": 2.014, "O191": 2.078, "O80": 2.079, "O195": 2.245}}, {"atom": "Hf40", "bonds_angstrom": {"O46": 2.01, "O50": 2.062, "O114": 2.068, "O198": 2.082, "H226": 2.186, "O207": 2.42}}, {"atom": "Hf20", "bonds_angstrom": {"O106": 2.11, "O195": 2.113, "O109": 2.118, "O91": 2.122, "H226": 2.124, "O69": 2.151, "O50": 2.234}}, {"atom": "O114", "bonds_angstrom": {"Hf40": 2.068, "Zr3": 2.108, "Zr25": 2.117}, "bond_angles_degrees": [96.0, 108.8, 144.1]}], "end": [{"atom": "H226", "bonds_angstrom": {"O114": 0.986}}, {"atom": "Hf24", "bonds_angstrom": {"O72": 1.987, "O162": 2.06, "O80": 2.11, "O195": 2.143, "O191": 2.153}}, {"atom": "Hf40", "bonds_angstrom": {"O46": 1.982, "O50": 2.067, "O114": 2.207, "O162": 2.437, "O198": 2.505, "O207": 2.518}}, {"atom": "Hf20", "bonds_angstrom": {"O195": 2.12, "O109": 2.123, "O91": 2.124, "O106": 2.19, "O50": 2.192, "O69": 2.223}}, {"atom": "O114", "bonds_angstrom": {"H226": 0.986, "Hf40": 2.207, "Zr25": 2.239, "Zr3": 2.281}, "bond_angles_degrees": [91.8, 93.3, 109.1, 112.7, 114.7, 131.8]}]}, "near_atoms_in_HSE06_angstrom": {"start": {"H226": [1.67, 0.45, 0.32], "O114": [-0.82, 0.56, -0.45], "O162": [0.34, -1.02, 1.82], "Hf40": [0.11, 1.89, 0.83], "O80": [1.09, -1.79, -1.07], "Zr3": [-0.49, -0.83, -2.01], "Hf24": [1.96, -1.49, 0.79], "O109": [1.09, 0.61, -2.68], "O50": [1.53, 2.51, -0.54], "O207": [-1.55, 1.14, 2.41], "Hf20": [2.78, 0.89, -1.44], "Zr25": [-2.47, 1.52, -1.36], "O198": [-1.23, 3.19, -0.09], "O210": [-2.74, -1.91, 0.66], "O78": [-2.33, -0.07, -2.54], "O79": [-1.4, -2.63, -1.73], "Hf36": [-3.02, -0.45, 1.91], "O177": [-3.54, 0.76, 0.32], "O64": [-1.12, 2.48, -2.62], "O195": [3.64, -0.81, -0.53], "O46": [1.05, 2.66, 2.43], "O72": [3.33, -1.41, 2.21], "O91": [4.49, 1.58, -0.39]}, "top, those over 0.1 Å from the start": {"H226": [0.0, 0.0, 0.0], "O114": [-0.8, 0.47, -0.39], "Hf40": [0.24, 1.97, 0.92], "Zr3": [-0.5, -0.89, -2.18], "Hf24": [1.93, -1.38, 0.81], "O46": [1.11, 2.74, 2.5]}, "end, those over 0.1 Å from the start": {"H226": [-1.34, -0.44, 0.1], "O114": [-0.93, 0.34, -0.34], "O162": [0.35, -0.7, 1.82], "Hf40": [0.36, 1.57, 0.96], "Zr3": [-0.46, -0.89, -2.21], "Hf24": [1.97, -1.36, 0.73], "O198": [-1.33, 3.05, -0.16], "O210": [-2.63, -1.71, 0.62], "Hf36": [-3.09, -0.36, 2.01], "O64": [-1.08, 2.33, -2.61], "O46": [1.13, 2.6, 2.46]}}, "other_routes_in_r²SCAN": ["Its top lies 0.10 eV over the given one's.", "Its top lies 0.07 eV over the given one's."], "run_times": ["r²SCAN relaxation in our DFT code (225 atoms): 88 s on 16 vCPUs (AMD EPYC).", "r²SCAN single point with a search for lower states in our DFT code, 4 runs (225 atoms): 170 to 1,438 s each on 16 vCPUs (AMD EPYC, Intel Xeon).", "sketches of the reaction's routes from a model of springs: 4 s on 2 vCPUs (AMD EPYC).", "searches for saddles and their ends with a learned potential, and not DFT (225 atoms): 22 s on one shared H100.", "r²SCAN single point in our DFT code, 4 runs (225 atoms): 37 to 87 s each on 16 vCPUs (AMD EPYC, Intel Xeon).", "r²SCAN relaxation of a reaction's end in our DFT code, 8 runs (225 atoms): 107 to 450 s each on 16 vCPUs (AMD EPYC, Intel Xeon).", "r²SCAN elastic band in our DFT code, 3 runs (225 atoms): 581 to 897 s each on 16 vCPUs (AMD EPYC).", "HSE06 relaxation in our DFT code (225 atoms): 561 s on 16 vCPUs (AMD EPYC).", "HSE06 single point with a search for lower states in our DFT code (225 atoms): 45 s on one H200.", "HSE06 relaxation of a reaction's end in our DFT code, 2 runs (225 atoms): 835 to 1,004 s each on 16 vCPUs (AMD EPYC, Intel Xeon Platinum 8488C).", "HSE06 elastic band in our DFT code (225 atoms): 5,643 s on 32 vCPUs (AMD EPYC 9755).", "HSE06 single point with a search for lower states in our DFT code, 3 runs (225 atoms): 44 to 52 s each on one H100.", "HISS single point with a search for lower states in our DFT code, 3 runs (225 atoms): 65 to 75 s each on one H100.", "HISS single point with a search for lower states in our DFT code (225 atoms): 69 s on one H200.", "r²SCAN displacements of hydrogen in our DFT code, 3 runs (225 atoms): 137 to 943 s each on 16 vCPUs (AMD EPYC, Intel Xeon)."]}